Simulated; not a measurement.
{"formula": "GaAlSe3", "space_group": "Cc", "property": "effective masses", "method": {"name": "r²SCAN+rVV10 without spin–orbit coupling or phonons, as the bare bands' conductivity masses, averaged over each edge's carriers at 300 K", "program": "The DFT code and BoltzTraP2 26.3.1", "known_error": "In our tests against HSE06 with spin–orbit coupling, r²SCAN's mean masses were 8% off for the electrons of 12 semiconductors and 13% off for the holes of nine, which were mostly too light."}, "notes": ["A carrier's mass is the harmonic mean over directions.", "The distance to the next band is the least at one k-point, among the states within 0.1 eV of the edge.", "Coordinates of k are in the reciprocal axes of the conventional cell.", "The remaining notes are on the crystal's structure and ground state.", "The gap in r²SCAN+rVV10 is typically 20 to 30% too narrow, by our tests."], "caution": "Some of these results are doubtful; see the notes after them.", "structure": {"cell": {"a": 6.671, "b": 11.716, "c": 6.65, "beta": 108.49}, "sites": [["Ga", "4a", 0, 0.2474, 0], ["Al", "4a", 0.0306, 0.4149, 0.5039], ["Se", "4a", 0.3705, 0.0779, 0.6206], ["Se", "4a", 0.3886, 0.2572, 0.1124], ["Se", "4a", 0.3965, 0.4163, 0.6419]], "relaxed_in": "r²SCAN+rVV10", "starting_structure": "a calculated one, made by putting other elements into a structure from the Materials Project or the Crystallography Open Database and relaxing it with the learned potential PET-OMat"}, "values": {"electron_mass_mₑ": 0.32, "electron_masses_by_direction_mₑ": {"along [101]": 0.2, "along [10−1]": 0.4, "along b": 0.53}, "electron_density_of_states_mass_mₑ": 0.59, "effective_density_of_conduction_states_at_300_K_per_cm3": 1.1e+19, "conduction_bottom_at": "near k = (0.35, 1, −0.34)", "distance_to_the_next_conduction_band_eV": 0.57, "hole_mass_mₑ": 1.2, "hole_masses_by_direction_mₑ": {"at 6° from c": 0.46, "along b": 3.6, "at 6° from the normal to the bc plane": 8.1}, "hole_density_of_states_mass_mₑ": 3.0, "effective_density_of_valence_states_at_300_K_per_cm3": 1.3e+20, "valence_top_at": "Γ", "distance_to_the_next_valence_band_eV": 0.13}, "ground_state": {"method": "r²SCAN+rVV10", "program": "dft", "energy_above_hull_meV_per_atom": 5, "magnetic_order": "none"}, "notes_on_the_results": {"notes": ["HSE06 puts the conduction bottom at Γ, so the electrons' masses may differ from these."]}, "run_times": {"this_property": ["r²SCAN+rVV10 single point with band energies, 5 runs (10 atoms, 36 k-points): from 12 s (bands at 76 k-points) to 27 s (bands at 320 k-points) on 16 vCPUs (AMD EPYC), summing to 1.7 min.", "BoltzTraP2, band interpolation and Boltzmann transport (10 atoms, 3 bands, 577 irreducible k-points): 16 s on 4 vCPUs (AMD EPYC).", "Together these used 28 vCPU-minutes."]}}